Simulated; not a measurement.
{"formula": "RbAgMgSe2", "space_group": "Cmme", "property": "relaxed structure and formation energy", "method": {"name": "r²SCAN+rVV10", "program": "dft"}, "notes": ["A learned potential took the relaxation's first steps, and DFT finished it. No distortion of lower symmetry was looked for, except any that an order of spins or orbitals brings, so the crystal may be unstable against one.", "The hull is built from a list of measured and predicted phases of these elements, in the same method. Most of those were relaxed by a learned potential and then loosely by DFT, which in a few left the potential's cell as it was.", "In our tests the cohesive energies of 22 transition metals missed by 0.4 eV per atom on average, and a compound carries its elements' errors in proportion.", "The formation energy is relative to bcc Rb, fcc Ag, hcp Mg and trigonal Se.", "Our list of phases has no other structure of this formula, so none was compared.", "r²SCAN+rVV10 puts Cu's and Ag's filled d levels too high, so such a compound's gap is typically 0.6 to 1.1 eV too narrow, and can close."], "structure": {"cell": {"a": 6.257, "b": 14.265, "c": 6.259}, "sites": [["Rb", "4g", 0, 0.25, 0.2275], ["Ag", "4c", 0, 0, 0], ["Mg", "4b", 0.25, 0, 0.5], ["Se", "8m", 0, 0.1143, 0.7035]], "relaxed_in": "r²SCAN+rVV10", "before_relaxation": {"source": "a calculated one from the Alexandria database", "space_group": "Cmme", "cell": {"a": 6.421, "b": 14.562, "c": 6.388}, "sites": [["Rb", "4g", 0, 0.25, 0.2352], ["Ag", "4c", 0, 0, 0], ["Mg", "4b", 0.25, 0, 0.5], ["Se", "8m", 0, 0.1115, 0.7022]]}}, "values": {"formation_energy_eV_per_atom": -1.081, "energy_above_hull_meV_per_atom": 19, "cohesive_energy_eV_per_atom": 3.32, "band_gap_eV": 2.35, "gap_is_direct": true, "least_direct_gap_eV": 2.35, "density_g_per_cm3": 4.47, "volume_Å3_per_atom": 27.93, "magnetic_order": "none", "dimensions_of_bonding": 3, "is_polar": false, "nearest_neighbours_Å": {"Ag–Se": 2.47, "Mg–Se": 2.59, "Rb–Se": 3.55}, "neighbours": {"Rb": "8 Se (2 at 3.55, 4 at 3.70 and 2 at 3.81 Å) [distorted RbSe₈ cube]", "Ag": "2 Se at 2.47 Å (180° apart) and 2 Ag at 3.13 Å", "Mg": "4 Se at 2.59 Å [MgSe₄ tetrahedron, angles 102 to 121°]", "Se": "1 Ag at 2.47 Å, 2 Mg at 2.59 Å and 4 Rb (1 at 3.55, 2 at 3.70 and 1 at 3.81 Å)"}, "shortest_distances_of_other_pairs_Å": {"Mg–Mg": 3.13, "Ag–Mg": 3.5, "Rb–Ag": 3.84}, "lowest_mixture_of_other_formulas": [{"formula": "Rb2Mg3Se4", "space_group": "Ibam", "share_of_atoms": 0.6, "formation_energy_eV_per_atom": -1.493, "structure_is_by_analogy": true}, {"formula": "RbAg3Se2", "space_group": "C2/m", "share_of_atoms": 0.4, "formation_energy_eV_per_atom": -0.509, "structure_is_from": "the Materials Project"}], "energy_above_that_mixture_meV_per_atom": 19}, "notes_on_the_results": {"notes": ["Through its 4 Se, Mg shares edges with 2 Mg. That count leaves out Rb and Ag.", "The relaxed crystal is itself among the listed phases, one from Alexandria.", "No moments survive from a start with parallel spins.", "The band gap is direct, at Γ."], "on_the_method": {"known_error": "On compounds with a large volume per atom in our tests, it missed measured formation enthalpies by 0.06 eV per atom and volumes by 1.7% on average. Its competing phases and elements may have used any of our builds. Put on one zero, their energies agreed within 0.13 meV per atom in nine of ten, but about one magnetic run in fifty ended in another state."}}, "run_times": {"relaxation_and_ground_state": ["The learned potential PET-MAD, first guess at the structure, which DFT may not use (10 atoms): 8 s on 4 vCPUs (AMD EPYC).", "r²SCAN+rVV10 single point, 2 runs (10 atoms): 21 s (36 k-points, spin-polarised) and 36 s (144 k-points) on 4 vCPUs (Intel Xeon).", "r²SCAN+rVV10 relaxation (10 atoms, 36 k-points, 6 steps): 27 s on 4 vCPUs (Intel Xeon).", "r²SCAN+rVV10 single point with band energies (10 atoms, 36 k-points, bands at 63 k-points): 21 s on 16 vCPUs (Intel Xeon).", "r²SCAN+rVV10 single point with band energies (10 atoms, 36 k-points, bands at 4 k-points): 19 s on 4 vCPUs (Intel Xeon).", "Together these used 13 vCPU-minutes."]}}